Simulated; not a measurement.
{"formula": "La2IrZn5", "space_group": "Cmcm", "property": "Bader charges", "method": {"name": "r²SCAN, with Bader's analysis of the density", "program": "our DFT code", "known_error": "In our tests on over 100 crystals, our DFT code's and VASP's mean charges of an element differed by 0.01 e in the median, and by about 0.3 e at most, in perchlorates, where our DFT code's match a calculation with all the electrons."}, "notes": ["Sites are numbered by element in the order of the structure's list, and are given only where an element's atoms differ by 0.05 e or more.", "A Bader charge is not an oxidation state: in a salt it's usually smaller, and in an alloy it also counts how the atoms share the space.", "Our own script averages the atoms' charges, and gives any maximum of the density on a bond between two like atoms of a non-metal or metalloid to those atoms.", "Electrons between the atoms, as in an electride, count as an atom's unless the density has a maximum there.", "The values leave out spin–orbit coupling."], "structure": {"cell": {"a": 4.317, "b": 16.395, "c": 9.034}, "sites": [["La", "4a", 0, 0, 0], ["La", "4c", 0, 0.1881, 0.25], ["Ir", "4c", 0, 0.5572, 0.25], ["Zn", "4c", 0, 0.4016, 0.25], ["Zn", "8f", 0, 0.1898, 0.6119], ["Zn", "8f", 0, 0.3483, 0.5143]], "relaxed_in": "r²SCAN", "starting_structure": "a calculated one from the Alexandria database"}, "values": {"mean_charges_e": {"La": 1.47, "Ir": -1.57, "Zn": -0.27}, "charges_of_unlike_sites_e": {"La1": 1.54, "La2": 1.4, "Zn1": -0.07, "Zn2": -0.38, "Zn3": -0.27}, "mean_basin_volumes_Å3": {"La": 21.9, "Ir": 28.6, "Zn": 17.5}}, "ground_state": {"method": "r²SCAN", "program": "our DFT code", "energy_above_hull_meV_per_atom": 54, "magnetic_order": "none"}, "run_times": {"this_property": ["Our DFT code, r²SCAN single point with Bader charges (16 atoms, 270 k-points): 21 s on 16 vCPUs (AMD EPYC)."]}}